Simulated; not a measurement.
{"formula": "MgZnSe2", "space_group": "Pna2_1", "property": "point defect", "of": {"defect": "Mg vacancy"}, "method": {"name": "r²SCAN+rVV10 supercell at one k-point, searched from several starting structures in PBEsol, corrected for its size, and set against HSE06's band edges", "program": "VASP 6.6.1, with our DFT code for the band edges and the permittivity, and pydefect 0.10.1 for the correction", "known_error": "This sort of defect wasn't checked systematically, but donors' levels deeper than 0.1 eV were 0.4 eV from measured ones on average, and anion vacancies' 0.6 eV, and localised holes were up to 0.8 eV too deep; formation energies were 0.5 eV off for Schottky and Frenkel pairs, nearly all in halides, and a like calculation of neutral oxygen vacancies was 0.8 eV off."}, "notes": ["Charges from +4 to −2 were calculated, in a supercell of 48 atoms whose images lie 9.7 Å apart. There, at one mean-value k-point, away from Γ, VASP relaxed 56 defect structures with PBEsol, and then, with r²SCAN+rVV10, the best at each charge that the defect held. A relaxation stops, often at its first step in the second functional, once it is predicted to gain under 4 meV more in the first or 8 meV in the second, and that gain is counted. One that runs out of steps may have up to 50 meV left. The size correction (after Kumagai and Oba) uses a static permittivity of 7.7 to 8.1 by axis.", "The remaining notes are on the crystal's structure and ground state.", "The gap in r²SCAN+rVV10 is typically 20 to 30% too narrow, by our tests."], "caution": "Some of these results are doubtful; see the notes after them.", "values": {"host_band_gap_eV": 3.12, "stable_charges": null, "transition_levels": [{"charges": "0/-1", "above_valence_band_eV": null, "below_conduction_band_eV": null}, {"charges": "-1/-2", "above_valence_band_eV": 1.58, "below_conduction_band_eV": 1.55, "kind": "hole localised at the defect"}], "formation_energy_with_fermi_level_at_valence_band_top_eV": {"+2": 1.03, "0": null, "-1": 2.92, "-2": 4.49}, "formation_energy_with_fermi_level_in_mid_gap_eV": 1.35, "growth_for_these_energies": {"favours_the_defect": "most", "chemical_potentials_from_elements_at_0_K_eV": {"Mg": -2.88}, "in_equilibrium_with": ["the phases into which the crystal would decompose, in its place", "solid MgSe from the Materials Project", "solid MgSe₂ from the Materials Project"]}, "opposite_growth": {"chemical_potentials_from_elements_at_0_K_eV": {"Mg": -1.29}, "in_equilibrium_with": ["the phases into which the crystal would decompose, in its place", "elemental Zn", "solid MgSe from the Materials Project", "solid ZnSe from the Materials Project"], "adds_to_formation_energy_eV": 1.59}, "unpaired_electrons": {"-1": 1, "-2": 0}, "capture_of_a_carrier": {"charge_before": -1, "captures": "electron", "zero_phonon_line_eV": 1.55, "relaxation_energy_eV": 0.42, "mean_phonon_energy_meV": 24, "huang_rhys_factor": 17.3, "classical_barrier_to_nonradiative_capture_eV": 0.77, "emission_peak_if_radiative_eV": 1.13, "emission_width_at_300_K_eV": 0.36}}, "structure": {"cell": {"a": 7.081, "b": 8.201, "c": 6.677}, "sites": [["Mg", "4a", 0.0867, 0.1235, 0], ["Zn", "4a", 0.0802, 0.6258, 0.0021], ["Se", "4a", 0.0743, 0.6182, 0.3691], ["Se", "4a", 0.0912, 0.1324, 0.3847]], "relaxed_in": "r²SCAN+rVV10", "starting_structure": "a calculated one from the Alexandria database"}, "ground_state": {"method": "r²SCAN+rVV10", "program": "our DFT code", "energy_above_hull_meV_per_atom": 24, "magnetic_order": "none"}, "notes_on_the_results": {"notes": ["Aligned by the mean electrostatic potential, HSE06's valence-band top lies 0.33 eV below r²SCAN+rVV10's, and its conduction-band bottom 0.15 eV above r²SCAN+rVV10's, whose gap is 2.64 eV with the supercell's settings. Unless it is said below, a deep level stays put while those edges move, so its depth changes by that edge's shift.", "The level (0/−1) isn't given: a further hole may well be held like the one before it, but this method can't show how deeply. At the level (−1/−2) the hole is localised on a single Se (one with 1 Mg and 2 Zn neighbours). Its energy is taken from the orbital that it empties, in the distorted cell with that orbital filled, since r²SCAN would spread it out, and moves with the valence-band top from r²SCAN to HSE06.", "At a charge of −2, its 4 nearest Se (at first 2.56 Å away) move about 0.15 Å inwards. At a charge of +2, one Se atom nearby moves 3.2 Å, into the empty site, and then has 3 Se at 2.56 to 2.61 Å. At a charge of −1 the defect has the localised hole. 62% of its orbital is on one Se, with 13% in all on two more Se nearby. The first Se's 2 bonds to Zn, of 2.39 Å, lengthen by 0.09 Å, and its bond to Mg, of 2.50 Å, lengthens by 0.10 Å. The Se moves 0.26 Å relative to those neighbours.", "At a charge of +4 it or the atoms near it can rearrange, but the best such structure that was found misses being stable by 0.73 eV where it comes nearest: one Se atom nearby moves 2.6 Å, into the empty site, and then has 3 Se at 2.41 to 2.45 Å.", "These energies put the crystal 24 meV per atom above its competing phases of other formulas, which is within the functional's error, so it is taken as level with them, which narrows the chemical potentials' range or fixes them.", "At a charge of −1 the defect can capture an electron from the conduction-band bottom, which frees 1.55 eV. The atoms then move, by 3.8 amu^½ Å in mass-weighted distance, and give 0.42 eV to phonons, so the emission peaks at 1.13 eV. Of that relaxation, 0.13 eV is the correction for the cell's size, mostly for the ions' polarisation beyond it. The motion and its forces are only those within the cell. By the forces that set off that motion, the phonons' mean energy is 24 meV, and so the Huang–Rhys factor is 17. That makes the band 0.24 eV wide at half its height in the cold, and 0.36 eV at 300 K. The two states' parabolas cross 0.77 eV up, which is the classical barrier to capture without light. Any error in HSE06's gap passes into these energies. Stiff modes rule the phonons' mean energy, so the Huang–Rhys factor is a lower bound. In our tests in GaN, this method's emission peaks were 0.15 to 0.9 eV too low.", "At a charge of +1 and 0 at least one starting structure didn't settle, or rearranged the whole cell, and is left out. At a charge of 0 or above, the vacancy's holes can bond the anions around it in many ways. So further starting structures brought those anions together, or moved one towards the empty site. The most promising new structures, if any, were also relaxed in r²SCAN+rVV10, and count where it finds them clearly lower. A still lower one isn't ruled out.", "These further numbers aren't settled. A state at a charge of 0 isn't counted, since this method can't put a further, loosely held hole on the same footing as the trapped first one. If it is counted, then by r²SCAN+rVV10's own states, at +4, +3, +2, +1, 0, −1 and −2, without the trapped one, (+2/0) lies 0.72 eV above the valence-band top, and (0/−1) lies 0.74 eV above the valence-band top.", "Whether a charge more positive than 0 is stable isn't known, since that turns on an energy that this method can't give.", "These numbers aren't settled, and are only for information. The charges that came out stable are +2, −1 and −2. With the Fermi level at the valence-band top, the formation energy came out at 1.76 eV at a charge of +4, 1.12 eV at +3 and 2.73 eV or less at 0. A bound isn't a run's energy, but that of the next charge with a weakly bound carrier added. Counted from the valence-band top, the runs put the level (+2/−1) at 0.63 eV.", "With the Fermi level less than 0.88 eV below the conduction-band bottom its energy is below zero, so it would form until it had pushed the Fermi level back.", "At a charge of +2 it has in effect become Se on Mg's site beside a vacancy of Se. No barrier to that change was calculated, so a plain vacancy may persist, with other levels. Only the nearest neighbours are listed, so longer bonds may be left out. HSE06 often makes so wide a gap too narrow, by a few tenths of an eV or, in the widest, by over 2 eV, so levels may lie further from one edge or both than is given, and one just inside the true gap may be missed. The edges' error also passes into the formation energies of charged states, and of those with a shallow or localised carrier."]}, "run_times": {"this_property": ["Our DFT code, r²SCAN single point, 2 runs (16 atoms): 19 s (36 k-points) and 34 s (96 k-points) on 4 vCPUs (AMD EPYC).", "Our DFT code, r²SCAN single point with band energies (16 atoms, 36 k-points, bands at 72 k-points): 19 s on 16 vCPUs (AMD EPYC).", "Our DFT code, r²SCAN single point with band energies (16 atoms, 36 k-points, bands at 5 k-points): 22 s on 4 vCPUs (AMD EPYC).", "Our DFT code, HSE06 single point (16 atoms, 36 k-points): 2.2 min on 16 vCPUs (AMD EPYC).", "Our DFT code, r²SCAN single point with band energies (16 atoms, 54 k-points, bands at 4 k-points): 27 s on 4 vCPUs (AMD EPYC).", "Our DFT code, r²SCAN DFPT Γ-point phonons, permittivity and Born charges with their ground state (16 atoms, 48 k-points, further k-points of its own for the field's response): 2.1 min on 16 vCPUs (AMD EPYC).", "pydefect, finite-size charge corrections, 59 runs: 2 to 8 s each on 4 vCPUs, summing to 2.6 min.", "Its runs, timed or not, include those on the perfect crystal, and any on an element, but not those behind its hull of competing phases."]}}